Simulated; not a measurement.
{"material": "GaN with Zn on 12.5% of the cation sites and Zr on 12.5% of the cation sites, stress-free", "series": ["GaN with 6 X on cation sites and 6 Zr on cation sites, in a cell of 48 formula units, stress-free: the element X changes", "GaN with 6 Zn on cation sites and 6 X on cation sites, in a cell of 48 formula units, stress-free: the element X changes", "GaN with n Zn on cation sites and n Zr on cation sites, in a cell of 48 formula units, stress-free: the number n changes"], "method": "Plane-wave PAW DFT in our DFT code, with static nuclei, in a neutral periodic cell of 48 formula units, Ga36Zn6Zr6N48. Structures were searched with the learned potential PET-MAD, which also proposed the steps, and relaxed on r²SCAN+rVV10's forces at the k-point (¼, ¼, ¼). Values in r²SCAN, PBEsol and LDA are each relaxed again in that functional, on its own lattice, and HSE06's are single points on the r²SCAN+rVV10 structures. Energies, gaps and charges are taken on four k-points that include Γ, after a search for lower electronic states, which also tries spin in the main method, and in the others if the gap is narrow. A gap is between the last filled and the first empty level there, a defect's included. The smooth cutoff is centred at 570 eV, or 510 eV in HSE06. The cell's size and c/a are free, and it keeps its hexagonal shape. The cations are in one fixed quasi-random arrangement. Coordinations are Hoppe's effective ones, with their weighted bond lengths. The dopants' and vacancies' sites aren't searched again in the reversed state, so it can differ in energy. Uniform reversal is a climbing elastic band on which the columns of atoms along c are held in step. The atoms are otherwise free. A barrier is its top over the starting state. That top wasn't tested for a second unstable direction, so a lower way may lie beside it. The polarisation is half the charge that a reversal moves along c, by Berry phases. Those phases, and the images' and the reversed state's energies, are at (¼, ¼, ¼). The steepest slope is the field along c at which the band's own path would run downhill throughout. Nothing is relaxed in a field, so it only estimates the intrinsic coercive field. Real films switch by nuclei and moving walls, at lower fields. The free path holds no atoms, and its barrier depends on the cell's size. It was searched with PET-MAD, on which its way between the saddles rests. The other methods have only the saddle that is highest in the main one.", "known_errors": ["The checks against measurements give mean differences, for r²SCAN+rVV10 unless another method is named. Our marks were set beforehand. A value's is in brackets, and changes between compositions or stresses have to be within 50% of their size, with 80% going the right way.", "The polarisation, against the remanent one of AlScN, AlBN, AlYN, AlGdN, GaScN and ZnMgO films: 7% off on 15 values (mark 10%); the changes are 37% off; 6 of 6 go the right way. This met our marks.", "The steepest slope of a uniform reversal's energy against its polarisation, in stress-free cells, against alloy films' coercive fields: 4.0 times as large on 9 values (mark 50%). This missed our marks. In clamped AlScN it's 6 times. Films switch by nuclei and moving walls.", "That slope's relative changes, against those of coercive fields: the changes are 39% off; 12 of 14 go the right way. This met our marks.", "Barriers have no measured values. Other dopants weren't checked, nor the effects of vacancies.", "VASP's r²SCAN+rVV10 differs by 1% on 6 barriers (of 228 meV per formula unit on average).", "In undoped crystals, on 24 barriers (of 409 meV per formula unit on average), the differences from the RPA are 3% for r²SCAN+rVV10, 4% for r²SCAN, 8% for PBEsol, 4% for LDA and 2% for HSE06.", "The free path is searched twice, the second time harder, and the lower sound one is kept. ", "Our DFT code warns that the Berry phases' mesh is coarse, but 2×2×4 k-points changed 7 polarisations by 0.2% at most.", "Another quasi-random arrangement of the dopants changed 12 uniform barriers by 4% on average, and 19 meV per formula unit at most."], "starting_state": {"r²SCAN+rVV10": {"a_A": 3.248, "c_A": 5.197, "c_over_a": 1.6, "mean_u": 0.3821, "least_and_most_buckling_of_a_column_A": [0.43, 0.68], "volume_per_cation_site_A3": 23.75, "by_element": {"Ga": {"coordination": 3.9, "bond_A": 1.951, "bader_charge_e": 1.65}, "Zr": {"coordination": 3.9, "bond_A": 2.061, "bader_charge_e": 2.3}, "Zn": {"coordination": 3.9, "bond_A": 2.031, "bader_charge_e": 1.11}, "N": {"coordination": 3.9, "bond_A": 1.972, "bader_charge_e": -1.67}}}, "gap_eV": {"r²SCAN+rVV10": 1.71, "HSE06": 2.59}}, "uniform_reversal": {"by the layered hexagonal structure": {"motion": "Each buckled layer flattens, and buckles the other way.", "barrier_meV_per_formula_unit": {"r²SCAN+rVV10": 310.9, "r²SCAN": 317.5, "PBEsol": 291.9, "LDA": 303.2, "HSE06": 310.8}, "polarisation_uC_per_cm2": {"r²SCAN+rVV10": 123.4, "r²SCAN": 123.1, "PBEsol": 123.3, "LDA": 125.4}, "steepest_slope_as_a_field_there_and_back_MV_per_cm": {"r²SCAN+rVV10": [25.9, 27.1], "r²SCAN": [25.5, 26.7], "PBEsol": [24.1, 25.6], "LDA": [25.6, 27.0]}, "reversed_state's_energy_meV_per_formula_unit": {"r²SCAN+rVV10": -4.1, "r²SCAN": -3.8, "PBEsol": -4.0, "LDA": -4.6}, "r²SCAN+rVV10": {"anions'_mean_travel_against_the_cations_A": 1.225, "effective_charge_of_an_anion_over_that_travel_e": -2.99, "images": {"charge_switched_uC_per_cm2": [0.0, 7.4, 18.8, 36.5, 61.4, 91.1, 123.6, 155.7, 185.5, 210.5, 228.5, 239.6, 246.7], "energy_meV_per_formula_unit": [0.0, 13.8, 55.1, 122.1, 206.8, 281.3, 311.1, 282.1, 208.6, 123.5, 54.9, 11.1, -4.1], "largest_force_left_eV_per_A": 0.06}}, "top": {"r²SCAN+rVV10": {"a_A": 3.368, "c_A": 4.721, "c_over_a": 1.402, "mean_u": 0.5003, "least_and_most_buckling_of_a_column_A": [-0.01, 0.03], "volume_per_cation_site_A3": 23.19, "by_element": {"Ga": {"coordination": 3.6, "bond_A": 1.952, "bader_charge_e": 1.69}, "Zr": {"coordination": 4.3, "bond_A": 2.092, "bader_charge_e": 2.32}, "Zn": {"coordination": 3.6, "bond_A": 2.032, "bader_charge_e": 1.13}, "N": {"coordination": 3.6, "bond_A": 1.976, "bader_charge_e": -1.7}}}, "gap_eV": {"r²SCAN+rVV10": 1.34, "HSE06": 2.23}}}}, "lowest_free_path_found": {"search": "PET-MAD relaxed 10 paths, towards 1 reversed state. The one that was kept, by its r²SCAN+rVV10 top, began as the route by the layered hexagonal structure, taken by single columns. It has 16 high summits in PET-MAD, of which r²SCAN+rVV10 refined 1.", "barrier_meV_per_formula_unit": {"r²SCAN+rVV10": 92.2, "r²SCAN": 86.8, "PBEsol": 86.4, "LDA": 92.4, "HSE06": 83.3}, "r²SCAN+rVV10": {"barrier_eV_per_cell": 4.43, "barrier_over_the_lowest_uniform_one": 0.3, "columns_at_the_top": {"under a fifth of the way": 16, "on their way": 2, "over four fifths of the way": 6}}, "top": {"r²SCAN+rVV10": {"a_A": 3.259, "c_A": 5.271, "c_over_a": 1.617, "mean_u": 0.4531, "least_and_most_buckling_of_a_column_A": [-0.71, 0.69], "volume_per_cation_site_A3": 24.24, "by_element": {"Ga": {"coordination": 3.9, "bond_A": 1.945, "bader_charge_e": 1.66}, "Zr": {"coordination": 4.0, "bond_A": 2.068, "bader_charge_e": 2.3}, "Zn": {"coordination": 3.7, "bond_A": 2.019, "bader_charge_e": 1.1}, "N": {"coordination": 3.8, "bond_A": 1.967, "bader_charge_e": -1.67}}}, "gap_eV": {"r²SCAN+rVV10": 1.61, "HSE06": 2.47}}}, "changes": {"from": "GaN, stress-free", "the barrier to uniform reversal by the layered hexagonal structure, in meV per formula unit": {"r²SCAN+rVV10": -179.3, "r²SCAN": -177.9, "PBEsol": -176.2, "LDA": -183.8, "HSE06": -178.9, "methods_agree_on_the_sign": "yes"}, "the barrier on the lowest free path found, in meV per formula unit": {"r²SCAN+rVV10": -34.0, "r²SCAN": -33.2, "PBEsol": -32.1, "LDA": -34.2, "HSE06": -33.1, "methods_agree_on_the_sign": "yes"}, "the polarisation that reverses by the layered hexagonal structure, in μC/cm²": {"r²SCAN+rVV10": -10.8, "r²SCAN": -10.4, "PBEsol": -10.4, "LDA": -11.2, "methods_agree_on_the_sign": "yes"}}, "r²SCAN+rVV10_structure_at_the_top_by_the_layered_hexagonal_structure": {"cell_A": [[10.105, 0.0, 0.0], [0.0, 11.668, 0.0], [0.0, 0.0, 9.442]], "fractional_positions": {"Ga": "0.9981 0.0041 0.9683; 0.1632 0.2474 0.9639; 0.0020 0.1643 0.2220; 0.1673 0.4117 0.2120; 0.9952 0.9990 0.4714; 0.1642 0.2465 0.4777; 0.9998 0.1663 0.7184; 0.1617 0.4127 0.7306; 0.9977 0.4995 0.9640; 0.0032 0.6708 0.2280; 0.1680 0.9256 0.2343; 0.9981 0.4989 0.4773; 0.1642 0.7548 0.4796; 0.9970 0.6657 0.7121; 0.1669 0.9239 0.7043; 0.3303 0.1664 0.2273; 0.4985 0.4073 0.2228; 0.5024 0.2446 0.4795; 0.3347 0.5005 0.9591; 0.5044 0.7527 0.9487; 0.4970 0.9271 0.2115; 0.5015 0.7581 0.4929; 0.4999 0.9225 0.7282; 0.8341 0.2456 0.9605; 0.6666 0.1597 0.2229; 0.6668 0.9955 0.4706; 0.8322 0.2452 0.4799; 0.6685 0.1611 0.7183; 0.8351 0.4146 0.7209; 0.6660 0.5028 0.9525; 0.8332 0.7518 0.9616; 0.8360 0.9223 0.2134; 0.6689 0.4980 0.4897; 0.8356 0.7544 0.4786; 0.6715 0.6690 0.7181; 0.8333 0.9205 0.7265", "Zr": "0.1621 0.7570 0.9545; 0.4987 0.2469 0.9591; 0.3342 0.6683 0.2206; 0.3326 0.4944 0.4905; 0.8347 0.4118 0.2203; 0.6691 0.6715 0.2242", "Zn": "0.3305 0.0020 0.9642; 0.3379 0.0035 0.4757; 0.3300 0.1617 0.7120; 0.5034 0.4127 0.7216; 0.3341 0.6688 0.7214; 0.6685 0.9938 0.9702", "N": "0.0008 0.0026 0.2207; 0.1603 0.2508 0.2202; 0.9980 0.1647 0.4740; 0.1553 0.4123 0.4726; 0.9986 0.0020 0.7193; 0.1605 0.2513 0.7216; 0.9975 0.1687 0.9669; 0.1658 0.4191 0.9692; 0.0096 0.5062 0.2198; 0.1613 0.7582 0.2147; 0.0006 0.6648 0.4720; 0.1583 0.9155 0.4699; 0.9976 0.4999 0.7218; 0.1599 0.7526 0.7220; 0.9896 0.6617 0.9689; 0.1574 0.9238 0.9698; 0.3316 0.0021 0.2225; 0.5041 0.2451 0.2152; 0.3329 0.1776 0.4545; 0.5114 0.4110 0.4652; 0.3322 0.9947 0.7179; 0.5056 0.2442 0.7256; 0.3231 0.1708 0.9863; 0.5008 0.4262 0.9781; 0.3330 0.4898 0.2273; 0.5017 0.7627 0.2220; 0.3328 0.6733 0.4603; 0.5048 0.9151 0.4733; 0.3272 0.4969 0.7168; 0.5079 0.7498 0.7204; 0.3419 0.6646 0.9817; 0.4996 0.9120 0.9666; 0.6682 0.9976 0.2343; 0.8337 0.2395 0.2233; 0.6680 0.1650 0.4702; 0.8336 0.4153 0.4664; 0.6695 0.9989 0.7067; 0.8327 0.2510 0.7176; 0.6768 0.1625 0.9713; 0.8316 0.4147 0.9753; 0.6581 0.4953 0.2211; 0.8444 0.7564 0.2242; 0.6678 0.6649 0.4671; 0.8346 0.9153 0.4703; 0.6754 0.5040 0.7215; 0.8347 0.7516 0.7166; 0.6693 0.6673 0.9754; 0.8405 0.9128 0.9698"}}, "run_times": ["one route's r²SCAN+rVV10 relaxations and elastic bands in our DFT code, with starts and steps from PET-MAD (96 atoms): 915 s on 8 vCPUs (AMD EPYC).", "a search for paths with PET-MAD, and its r²SCAN+rVV10 saddles in our DFT code, 2 runs (96 atoms): 2,963 to 5,616 s each on 16 vCPUs (AMD EPYC).", "r²SCAN+rVV10 single points in our DFT code, with a search for lower electronic states and Bader charges (96 atoms): 471 s on 16 vCPUs (AMD EPYC).", "the phases, bands and saddle relaxed again in r²SCAN, in our DFT code, with steps from PET-MAD (96 atoms): 591 s on 8 vCPUs (AMD EPYC).", "r²SCAN single points in our DFT code, with a search for lower electronic states (96 atoms): 512 s on 16 vCPUs (Intel Xeon).", "the phases, bands and saddle relaxed again in PBEsol, in our DFT code, with steps from PET-MAD (96 atoms): 444 s on 8 vCPUs (AMD EPYC).", "PBEsol single points in our DFT code, with a search for lower electronic states (96 atoms): 56 s on 16 vCPUs (AMD EPYC).", "the phases, bands and saddle relaxed again in LDA, in our DFT code, with steps from PET-MAD (96 atoms): 456 s on 8 vCPUs (AMD EPYC).", "LDA single points in our DFT code, with a search for lower electronic states (96 atoms): 62 s on 16 vCPUs (AMD EPYC).", "HSE06 single points in our DFT code, with a search for lower electronic states (96 atoms): 52 s on one H200.", "r²SCAN+rVV10 single points in our DFT code, with a search for lower electronic states and Berry phases (96 atoms): 349 s on 16 vCPUs (AMD EPYC).", "r²SCAN single points in our DFT code, with a search for lower electronic states and Berry phases (96 atoms): 317 s on 16 vCPUs (AMD EPYC).", "PBEsol single points in our DFT code, with a search for lower electronic states and Berry phases (96 atoms): 98 s on 16 vCPUs (AMD EPYC).", "LDA single points in our DFT code, with a search for lower electronic states and Berry phases (96 atoms): 80 s on 16 vCPUs (AMD EPYC)."]}